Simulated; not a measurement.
{"formula": "La2FeZnC", "space_group": "P4/mmm", "property": "electric field gradients and quadrupole couplings", "method": {"name": "r²SCAN", "program": "dft", "known_error": "In our tests on 74 crystals, none a known magnet or with a U, 83 quadrupole couplings lay typically 10% from the measured ones, but small ones can be far off, and in four salts with nearly degenerate d orbitals Fe's Mössbauer splittings were mostly 1.6 to 3 times too large."}, "notes": ["The gradients are for atoms at rest. Vzz is the tensor's principal value of largest size. A coupling is the size of eQVzz/h, for the isotope's tabulated quadrupole moment Q (Stone, IAEA, INDC(NDS)-0833, 2021).", "The gradients are those of the magnetic state, whose order, uneven filling of the orbitals or slight distortion can give a site a gradient or an asymmetry that the structure's symmetry forbids. Where it makes a site's atoms differ, the largest is given. An NQR line leaves out the hyperfine field of that order, which would split it.", "The remaining notes are on the crystal's structure and ground state.", "r²SCAN puts the magnetic metals Cr, Fe and Co too low in energy beside many of their compounds, so one that has been made can seem unstable, most of all where that element is among its competing phases.", "r²SCAN can give a metal moments that are too large, or that the real one lacks, and can choose the wrong order."], "caution": "Some of these results are doubtful; see the notes after them.", "structure": {"cell": {"a": 5.364, "c": 3.753}, "sites": [["La", "2e", 0, 0.5, 0.5], ["Fe", "1a", 0, 0, 0], ["Zn", "1c", 0.5, 0.5, 0], ["C", "1b", 0, 0, 0.5]], "relaxed_in": "r²SCAN", "starting_structure": "a calculated one from the Alexandria database"}, "values": {"sites": {"La": {"Vzz_1e21_V_per_m2": -31.9, "asymmetry": 0.07, "Vzz_axis": "at right angles to c (towards a neighbouring C)", "isotope": "139La", "quadrupole_coupling_size_MHz": 159, "highest_NQR_line_MHz": 34.0}, "Fe": {"Vzz_1e21_V_per_m2": -13.3, "asymmetry": 0.0}, "Zn": {"Vzz_1e21_V_per_m2": -0.94, "asymmetry": 0.0, "isotope": "67Zn", "quadrupole_coupling_size_MHz": 2.77, "highest_NQR_line_MHz": 0.831}, "C": {"Vzz_1e21_V_per_m2": -2.45, "asymmetry": 0.0}}}, "ground_state": {"method": "r²SCAN", "program": "dft", "energy_above_hull_meV_per_atom": 41, "magnetic_order": "antiferromagnetic"}, "notes_on_the_results": {"notes": ["Among the atoms of La, Vzz lies along 2 different directions.", "At Fe, Zn and C, a coarser mesh of k-points may change the gradient by up to a quarter, or by 0.04 × 10²¹ V/m² where it is small."]}, "run_times": {"this_property": ["r²SCAN single point with electric field gradients, 2 runs (10 atoms, spin-polarised): 21 s (864 k-points) and 39 s (1,792 k-points) on 16 vCPUs (AMD EPYC)."]}}